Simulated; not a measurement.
{"formula": "CsI", "space_group": "Pm-3m", "property": "relaxed structure and ground state", "method": {"name": "SCAN", "program": "VASP 6.6.1", "in_general": "The crystal is relaxed with density functional theory in VASP, a plane-wave PAW code, using SCAN, a meta-GGA functional, with spin. DFT starts from a learned potential's guess (PET-MAD or PET-OMat) where that lies near the starting structure, and from the starting structure too where the guess goes far. A few collinear magnetic orders are tried wherever a moment survives, and the relaxation keeps the starting symmetry unless such an order lowers it. All this is at 0 K, for perfectly ordered crystals, without zero-point energy, spin–orbit coupling, a Hubbard U or long-range dispersion forces. VASP gives the energies, forces and stresses, and our own optimiser moves the atoms and the cell, with the stress corrected for the finite cutoff.", "caveats": ["Spin–orbit coupling, which is left out, may narrow this gap. In our tests on 207 iodides, pooled over methods from PBE and r²SCAN to hybrids and G₀W₀, it took 0.2 eV off the gap in the median, and up to 0.5."]}, "values": {"volume_Å3_per_atom": 48.32, "density_g_per_cm3": 4.46, "formation_energy_eV_per_atom": -1.746, "band_gap_eV": 4.5, "least_direct_gap_eV": 4.59, "magnetic_order": "none"}, "structure": {"cell": {"a": 4.589}, "sites": [["Cs", "1a", 0, 0, 0], ["I", "1b", 0.5, 0.5, 0.5]], "relaxed_in": "SCAN", "starting_structure": "a measured one from the Crystallography Open Database", "before_relaxation": {"space_group": "Pm-3m", "cell": {"a": 4.567}, "sites": [["Cs", "1a", 0, 0, 0], ["I", "1b", 0.5, 0.5, 0.5]]}}, "measured": ["Measured at an unlisted temperature: a = 4.567 Å (Wyckoff, Crystal Structures, volume 1, 1963; COD 9008790). The relaxed volume is 1.4% larger."], "notes_on_the_results": {"notes": ["Relaxed CsI: space group Pm-3m, 2 atoms in the primitive cell, 48.32 Å³ per atom, 4.46 g/cm³", "Neighbours: Cs has 8 I at 3.97 Å [CsI₈ cube]. I has 8 Cs at 3.97 Å.", "Formation energy: −1.746 eV per atom, from bcc Cs (space group Im-3m) and solid I₂ (space group Cmce).", "Magnetism: no moments survive from a start with parallel spins.", "Band gap (SCAN): 4.50 eV, indirect, from M to Γ. The least direct gap is 4.59 eV, at Γ. Spin–orbit coupling, which is left out, may narrow this gap. In our tests on 207 iodides, pooled over methods from PBE and r²SCAN to hybrids and G₀W₀, it took 0.2 eV off the gap in the median, and up to 0.5."]}, "run_times": {"this_calculation": ["VASP, SCAN single point (2 atoms, 54 k-points, spin-polarised, light settings): 27 s on 4 vCPUs (Intel Xeon).", "The learned potential PET-OMat, finite-difference Hessian to precondition DFT's relaxation, 2 runs (2 atoms): 7 to 8 s each on 4 vCPUs.", "VASP, SCAN relaxation, 2 runs (2 atoms, 3 steps): 66 s (54 k-points) and 75 s (256 k-points) on 4 vCPUs.", "VASP, SCAN single point with band energies (2 atoms, 5×5×5 k-mesh, bands at 71 k-points): 62 s on 4 vCPUs (Intel Xeon).", "Together these used 16 vCPU-minutes."]}}